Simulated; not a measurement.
{"formula": "NdCrS3", "space_group": "Pnma", "property": "band gap", "method": {"name": "HSE06, without phonons or spin–orbit coupling", "program": "our DFT code", "known_error": "In our tests on 44 magnetic insulators of 3d metals, HSE06 missed the measured gap, mostly an edge of absorption, by 0.7 eV on average, and was usually too wide."}, "notes": ["Real 4f levels can lie within the gap, and absorb light below it.", "HSE06 can open a false gap in a magnetic chalcogenide, pnictide or intermetallic compound of V, Cr, Fe, Co or Ni that is really a metal, or make a real gap far too wide: in one of our tests three times the measured one.", "The remaining notes are on the crystal's structure and ground state.", "The measured crystal that matches it was made under high pressure, and may be only metastable at normal pressure.", "Nd is calculated as trivalent, with its 4f electrons held in the core, so their moment and levels are left out. Its PAW file is pslibrary's, regenerated with an added f projector that was set by agreement with VASP.", "r²SCAN can choose the wrong magnetic order, or give one to a crystal that really has none."], "caution": "The crystal's structure or ground state is in some doubt; see the notes after the results.", "values": {"band_gap_eV": 1.01, "gap_type": "direct", "valence_top_at": "Γ", "conduction_bottom_at": "Γ", "least_direct_gap_eV": 1.01}, "structure": {"cell": {"a": 7.729, "b": 3.777, "c": 13.154}, "sites": [["Nd", "4c", 0.0907, 0.25, 0.171], ["Cr", "4c", 0.3452, 0.25, 0.9484], ["S", "4c", 0.1955, 0.25, 0.7899], ["S", "4c", 0.3374, 0.25, 0.5047], ["S", "4c", 0.4831, 0.25, 0.1097]], "relaxed_in": "r²SCAN", "starting_structure": "a measured one from the Crystallography Open Database"}, "ground_state": {"method": "r²SCAN", "program": "our DFT code", "energy_above_hull_meV_per_atom": 0, "band_gap_eV": 0.61, "magnetic_order_without_4f_moments": "antiferromagnetic"}, "notes_on_the_results": {"notes": ["The remaining notes are on the crystal's structure and ground state.", "Against the structure on which the magnetic orders were first compared, the lowest one's relaxation strains the crystal by up to 1.1% and shifts atoms by up to 0.05 Å."]}, "run_times": {"this_property": ["Our DFT code, HSE06 single point with band energies, 2 runs (20 atoms, 24 k-points, bands at 1 k-point, spin-polarised): 7.2 to 7.9 min each on 16 vCPUs (AMD EPYC).", "Our DFT code, PBEsol+U single point, 6 runs (20 atoms, 8 k-points, spin-polarised): 26 to 32 s each on 4 vCPUs (AMD EPYC), summing to 2.8 min.", "Our DFT code, PBEsol+U search for the lowest filling of the orbitals (20 atoms, 8 k-points, spin-polarised, light settings): 22 s on 4 vCPUs (AMD EPYC).", "Together these used 4.2 vCPU-hours."]}}